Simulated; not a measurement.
{"formula": "Ca6Ag5Sb", "space_group": "Immm", "property": "Mössbauer parameters", "of": {"nucleus": "121Sb"}, "method": {"name": "r²SCAN", "program": "dft", "known_error": "In our tests its isomer shifts missed 16 measured ones by 0.5 mm/s on average, and its quadrupole couplings missed 83 measured ones of various elements, three of them Sb's, by 10% in the median."}, "notes": ["The parameters are for atoms at rest. Velocities are for the γ ray of 37.13 keV. The coupling is eQVzz, for the ground level's tabulated quadrupole moment Q of −543 mb (Stone, IAEA, INDC(NDS)-0833, 2021).", "The isomer shift is against InSb, from the density at the nucleus by a straight line that is fitted to the measured shifts of 16 sites. In our tests that line put InSb itself at +0.47 mm/s, and not at zero. How well it ranks similar crystals hasn't been tested.", "Spin–orbit coupling is left out, which can move the gradients at and beside Sb. In our tests it moved some heavy elements' by next to nothing, and Bi's in Bi₂Se₃ by over half.", "Where the asymmetry is near 1, the signs and Vzz's axis say little."], "caution": "Some of these results are doubtful; see the notes after them.", "structure": {"cell": {"a": 5.186, "b": 7.476, "c": 15.852}, "sites": [["Ca", "4g", 0, 0.247, 0], ["Ca", "8l", 0, 0.2502, 0.3333], ["Ag", "2b", 0, 0.5, 0.5], ["Ag", "4i", 0, 0, 0.1659], ["Ag", "4j", 0.5, 0, 0.3235], ["Sb", "2c", 0.5, 0.5, 0]], "relaxed_in": "r²SCAN", "starting_structure": "a calculated one from the Alexandria database"}, "values": {"sites": {"Sb": {"isomer_shift_mm_per_s": 0.96, "quadrupole_coupling_mm_per_s": 0.62, "Vzz_1e21_V_per_m2": -1.42, "asymmetry": 0.89, "Vzz_axis": "along b"}}}, "ground_state": {"method": "r²SCAN", "program": "dft", "energy_above_hull_meV_per_atom": 52, "magnetic_order": "none"}, "notes_on_the_results": {"notes": ["At Sb, a coarser mesh of k-points changes the quadrupole coupling by 0.06 mm/s.", "By Löwdin's projections, Sb's valence shell holds 1.59 s and 4.22 p electrons, of which the p orbital along the axis of Vzz holds 1.41 electrons, and the two across it 1.41 each on average. These counts move charge from anions to cations, so they compare only between sites with like neighbours, and to about 0.03 electron. In our tests an imbalance of under 0.2 electron followed the gradient poorly. In a few test crystals an s electron was worth about −19 mm/s of shift, and a p electron +1."]}, "run_times": {"this_property": ["r²SCAN single point with electric field gradients, 2 runs (12 atoms): 14 s (320 k-points) and 18 s (576 k-points) on 16 vCPUs (AMD EPYC).", "r²SCAN single point (12 atoms, 320 k-points): 21 s on 16 vCPUs (AMD EPYC).", "Together these used 14 vCPU-minutes."]}}